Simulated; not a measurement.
{"formula": "Pt2AgAu", "space_group": "C2/m", "property": "electric field gradients and quadrupole couplings", "method": {"name": "r²SCAN", "program": "dft", "known_error": "These runs use's own PAW data, which differ from the ground state's."}, "notes": ["The gradients are for atoms at rest. Vzz is the tensor's principal value of largest size. A coupling is the size of eQVzz/h, for the isotope's tabulated quadrupole moment Q (Stone, IAEA, INDC(NDS)-0833, 2021).", "Spin–orbit coupling is left out, which can move the gradients at and beside Pt and Au. In our tests it moved some heavy elements' by next to nothing, and Bi's in Bi₂Se₃ by over half.", "We haven't compared a gradient at Pt with measurement, so the known error doesn't cover it."], "caution": "Some of these results are doubtful; see the notes after them.", "values": {"sites": {"Pt": {"Vzz_1e21_V_per_m2": -6.41, "asymmetry": 0.1}, "Ag": {"Vzz_1e21_V_per_m2": 4.3, "asymmetry": 0.13}, "Au": {"Vzz_1e21_V_per_m2": 7.22, "asymmetry": 0.51, "Vzz_axis": "along a (towards a neighbouring Ag)", "isotope": "197Au", "quadrupole_coupling_size_MHz": 95.5, "highest_NQR_line_MHz": 49.7}}}, "structure": {"cell": {"a": 5.554, "b": 9.75, "c": 2.775, "beta": 119.56}, "sites": [["Pt", "4e", 0.25, 0.25, 0], ["Ag", "2c", 0, 0, 0.5], ["Au", "2d", 0, 0.5, 0.5]], "relaxed_in": "r²SCAN", "starting_structure": "a calculated one from the Alexandria database"}, "ground_state": {"method": "r²SCAN", "program": "dft", "energy_above_hull_meV_per_atom": 28, "magnetic_order": "none"}, "notes_on_the_results": {"notes": ["By Löwdin's projections in the DFT code, Au's d orbitals hold 9.74 electrons, and dxy + dx²−y² − (dxz + dyz)/2 − dz² is −0.03, with z along the axis of Vzz. These counts move charge from anions to cations, so they compare only between sites with like neighbours, and to about 0.03 electron. A positive imbalance makes Vzz more positive, but uneven p orbitals, which aren't counted, often outweigh it.", "The gradient at Pt is what is left of large parts that cancel.", "The gradient at Au is less sure than the known error says. Those of linear gold(I) were 11 to 38% too small, and those of square-planar gold(III) up to 1.9 mm/s off, most of all where the measured one is near zero.", "At Pt and Ag, a coarser mesh of k-points may change the gradient by up to a quarter, or by 0.04 × 10²¹ V/m² where it is small.", "The remaining notes are on the crystal's structure and ground state.", "Another structure of this formula, one from our own calculations in space group P2/m, lies 28 meV per atom below the crystal."]}, "run_times": {"this_property": ["r²SCAN single point with electric field gradients (4 atoms, 16,000 k-points): 56 s on 16 vCPUs (Intel Xeon).", "r²SCAN single point with electric field gradients on a coarser k-mesh as a check (4 atoms, 6,000 k-points): 76 s on 4 vCPUs (Intel Xeon).", "r²SCAN single point (4 atoms, 3,456 k-points): 27 s on 16 vCPUs (Intel Xeon).", "Together these used 27 vCPU-minutes."]}}